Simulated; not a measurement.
{"formula": "KU(BO3)2", "space_group": "R-3", "property": "electric field gradients and quadrupole couplings", "method": {"name": "r²SCAN+U (U = 1 eV on uranium)", "program": "dft", "known_error": "In our tests on 74 crystals, none a known magnet or with a U, 83 quadrupole couplings lay typically 10% from the measured ones, but small ones can be far off, and in four salts with nearly degenerate d orbitals Fe's Mössbauer splittings were mostly 1.6 to 3 times too large."}, "notes": ["The gradients are for atoms at rest. Vzz is the tensor's principal value of largest size. A coupling is the size of eQVzz/h, for the isotope's tabulated quadrupole moment Q (Stone, IAEA, INDC(NDS)-0833, 2021).", "Spin–orbit coupling is left out, which can move the gradients at and beside U. In our tests it moved some heavy elements' by next to nothing, and Bi's in Bi₂Se₃ by over half.", "The gradients are those of the magnetic state, whose order, uneven filling of the orbitals or slight distortion can give a site a gradient or an asymmetry that the structure's symmetry forbids. Where it makes a site's atoms differ, the largest is given. An NQR line leaves out the hyperfine field of that order, which would split it.", "The remaining notes are on the crystal's structure and ground state.", "The ground state's moments on uranium are the spins alone, without the orbital moments that spin–orbit coupling brings. The real moments on uranium, and their order, may be quite different, or they may vanish.", "In our tests on UO₂, CeO₂ and CeF₃, the gap in r²SCAN+U was about 1 to 3 eV too narrow (against the measured gaps in Chen and Kaltsoyannis, J. Phys. Chem. C 126, 11426, 2022; Lukens et al., Chemical Science, 2023; and Itoh et al., Journal of Luminescence, 2009).", "With spin–orbit coupling a gap in r²SCAN+U is usually too narrow, so it needn't be nearer the real one than the gap without.", "r²SCAN+U can choose the wrong magnetic order, or give one to a crystal that really has none."], "caution": "Some of these results are doubtful; see the notes after them.", "structure": {"cell": {"a": 5.259, "c": 17.588}, "sites": [["K", "3a", 0, 0, 0], ["U", "3b", 0, 0, 0.5], ["B", "6c", 0, 0, 0.237], ["O", "18f", 0.0433, 0.4495, 0.9042]], "relaxed_in": "r²SCAN+U (U = 1 eV on uranium)", "starting_structure": "a calculated one from the Alexandria database"}, "values": {"sites": {"K": {"Vzz_1e21_V_per_m2": -0.28, "asymmetry": 0.0, "isotope": "39K", "quadrupole_coupling_size_MHz": 0.408, "highest_NQR_line_MHz": 0.204}, "U": {"Vzz_1e21_V_per_m2": null}, "B": {"Vzz_1e21_V_per_m2": 2.64, "asymmetry": 0.0, "Vzz_axis": "along c", "isotope": "11B", "quadrupole_coupling_size_MHz": 2.59, "highest_NQR_line_MHz": 1.29}, "O": {"Vzz_1e21_V_per_m2": 5.35, "asymmetry": 0.99, "isotope": "17O", "quadrupole_coupling_size_MHz": 3.31, "highest_NQR_line_MHz": 0.878}}}, "ground_state": {"method": "r²SCAN+U", "program": "dft", "energy_above_hull_meV_per_atom": 27, "magnetic_order": "ferromagnetic", "kind_of_order_is_decided_in_this_method": false}, "notes_on_the_results": {"notes": ["In 10²¹ V/m², Vzz comes out as +2.2 (asymmetry 0.00) at U. That isn't given as a value, since the f shell may be partly filled, and this calculation can't be relied on for which of its orbitals are filled.", "By Löwdin's projections, B's p orbital along the axis of Vzz holds 0.51 electrons, and the two across it 0.63 each on average. These counts move charge from anions to cations, so they compare only between sites with like neighbours, and to about 0.03 electron. In our tests an imbalance of under 0.2 electron followed the gradient poorly.", "Where the asymmetry is near 1, Vzz's sign and axis say little.", "The remaining notes are on the crystal's structure and ground state.", "The magnetic order is undecided, since the lowest states are too close to rank with confidence.", "The gap depends on the order: in r²SCAN+U and on the same k-points, another state, with opposed spins and no net moment, has a gap that is 0.19 eV wider.", "The electrons with a U may settle in several states, and this is the lowest that a search found in this cell."]}, "run_times": {"this_property": ["r²SCAN+U single point with electric field gradients (10 atoms, 400 k-points, spin-polarised): 7 s on 16 vCPUs (AMD EPYC).", "r²SCAN+U single point (10 atoms, 400 k-points, spin-polarised): 13 s on 16 vCPUs (Intel Xeon).", "Together these used 5.3 vCPU-minutes."]}}